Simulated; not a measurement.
{"formula": "Rb4PuF10", "space_group": "P4/m", "property": "effective masses", "method": {"name": "r²SCAN without spin–orbit coupling or phonons, as the bare bands' conductivity masses, averaged over each edge's carriers at 300 K", "program": "The DFT code and BoltzTraP2 26.3.1"}, "notes": ["A carrier's mass is the harmonic mean over directions.", "The distance to the next band is the least at one k-point, among the states within 0.1 eV of the edge.", "A density-of-states mass is that of one band with both spins which would hold as many carriers.", "The moments are held in their order, which a real crystal may have lost at 300 K. Another order, even of nearly the same energy, can halve or double a heavy mass.", "Values are capped at 50 mₑ. A heavier mass is only rough, and the interpolation's noise can make it far too light.", "In reality an actinide's 5f bands are much changed by spin–orbit coupling and by correlation, which are left out, so the figures for any edge that is made of them are only a rough guide.", "The remaining notes are on the crystal's structure and ground state.", "A partly filled 5f shell has several states in r²SCAN, and a calculation can end in one that is up to 0.1 eV per atom above the lowest, with another gap and another ranking of the magnetic orders. An order of the 5f electrons can distort a crystal far more here than it really does: in our tests it strained a cubic one by 3.5%.", "r²SCAN puts the filled 5f levels of plutonium too high and the empty ones too low, so the real gap may be much wider than r²SCAN's, as it was by 1.5 to 2 eV in our tests of three dioxides.", "With spin–orbit coupling a gap in r²SCAN is usually too narrow, so it needn't be nearer the real one than the gap without.", "r²SCAN can choose the wrong magnetic order, or give one to a crystal that really has none."], "caution": "Some of these results are doubtful; see the notes after them.", "values": {"electron_mass_mₑ": 15, "electron_masses_by_direction_mₑ": {"in the ab plane": "over 50", "along c": 5.0}, "electron_density_of_states_mass_mₑ": 8.9, "effective_density_of_conduction_states_at_300_K_per_cm3": 6.7e+20, "conduction_bottom_at": "Z", "distance_to_the_next_conduction_band_of_its_spin_eV": 0.0, "distance_to_the_conduction_bottom_of_the_other_spin_eV": 1.48, "hole_mass_mₑ": "over 50", "hole_masses_by_direction_mₑ": {"in the ab plane": "over 50", "along c": "over 50"}, "hole_density_of_states_mass_mₑ": 24, "effective_density_of_valence_states_at_300_K_per_cm3": 3e+21, "valence_top_at": "M", "distance_to_the_next_valence_band_of_its_spin_eV": 0.0, "distance_to_the_valence_top_of_the_other_spin_eV": 0.73}, "structure": {"cell": {"a": 9.883, "c": 6.032}, "sites": [["Rb", "4j", 0.1967, 0.4057, 0], ["Rb", "4k", 0.1293, 0.7258, 0.5], ["Pu", "1a", 0, 0, 0], ["Pu", "1d", 0.5, 0.5, 0.5], ["F", "4i", 0, 0.5, 0.3346], ["F", "8l", 0.0638, 0.1698, 0.2055], ["F", "8l", 0.3425, 0.5875, 0.2901]], "relaxed_in": "r²SCAN", "starting_structure": "a calculated one from the Alexandria database"}, "ground_state": {"method": "r²SCAN", "program": "dft", "energy_above_hull_meV_per_atom": 19, "magnetic_order": "ferromagnetic", "kind_of_order_is_decided_in_this_method": false}, "notes_on_the_results": {"notes": ["Electrons, whose edge lies at Z: 880 mₑ in the ab plane and 4.95 along c, with a harmonic mean of 14.7. Their density-of-states mass, that of one band with both spins which would hold as many carriers as all their valleys do, is 8.93 mₑ. At the edge's own wavevector, the next band of its spin lies 0.02 eV higher. Among the states within 0.1 eV of the edge, that vertical distance falls to zero. The other spin's edge lies about 1.48 eV higher.", "Holes, whose edge lies at M: 970 mₑ in the ab plane and 310 along c, with a harmonic mean of 560. Their density-of-states mass, that of one band with both spins which would hold as many carriers as all their valleys do, is 24.2 mₑ. At the edge's own wavevector, the next band of its spin lies 0.02 eV lower. Among the states within 0.1 eV of the edge, that vertical distance falls to zero. The other spin's edge lies about 0.73 eV lower.", "HSE06 puts the valence top at Γ, so the holes' masses may differ from these.", "The gap of these bands, 1.29 eV, is well under HSE06's, 3.76, so their edges may be other states than the real ones, or have other shapes.", "The remaining notes are on the crystal's structure and ground state.", "The crystal's relaxation began in space group I4/m with 15 atoms in the primitive cell, and didn't keep that symmetry.", "The ground state's moments on plutonium are the spins alone, without the orbital moments that spin–orbit coupling brings. The real moments on plutonium, and their order, may be quite different, or they may vanish.", "The magnetic order is undecided, since the lowest states are too close to rank with confidence."], "on_the_method": {"known_error": "We have no test on magnets or on bands as narrow as its electrons' and holes', whose masses depend strongly on the functional, and whose real carriers often hop as small polarons."}}, "run_times": {"this_property": ["r²SCAN single point with band energies, 6 runs (30 atoms, 72 k-points, spin-polarised): from 69 s (bands at 18 k-points) to 2.7 min (bands at 160 k-points) on 16 vCPUs (AMD EPYC), summing to 12 min.", "BoltzTraP2, band interpolation and Boltzmann transport (30 atoms, 14 bands, 72 irreducible k-points): 4 s on 4 vCPUs (Intel Xeon).", "Together these used 3.3 vCPU-hours."]}}